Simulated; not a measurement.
{"material": "amorphous SiO₂/largely crystalline HfO₂ with an oxide layer of Po", "family": "dipole layers between amorphous silica and largely crystalline hafnia", "design": {"dopant": "Po", "codopant": null, "share": 50}, "added_cations_1e14_per_cm2": {"Po": 7.26}, "method": "Learned potentials made this structure. NEP89 quenched the two films, and PET-MAD relaxed them, and then, with every mass set to 25 u, melted the middle of the stack at 5000 K, held it at 3200 K for 4.5 ps, cooled it to 1400 K in 9 ps and then to 100 K, and relaxed it. r²SCAN at 500 eV (PAW, Γ point, dipole correction) then relaxed it for up to 12 steps, towards 0.12 eV/Å. Atoms tagged 0 stayed where the potentials put them, and those tagged 2 moved as one body. The undoped stacks' and crystalline oxides' values were calculated beforehand in the DFT code, with the same PAW files. A threshold shift is the vacuum step of a blank, which is the same stack with a layer of HfO₂, less this stack's.", "check_against_measurements": "This method missed its check: for six elements, differences between mean shifts were 0.32 V off, where 0.25 was allowed and predicting no change gives 0.44. That supports a large change's direction, and not its size. The other quantities are unchecked. No measured shift was compared for Po.", "limits": "There is no silicon channel, gate metal or fixed charge, and the layer was put at the interface by hand. The potentials have no explicit long-range electrostatics. PET-MAD's energies favour large dipoles more than r²SCAN's do, so it probably exaggerates differences between layers. The slab's free faces can set its gap. The melt's height is fixed by an assumed volume for each oxide, which the added thickness mostly repeats.", "note": "This is one small glass. Its step scatters from glass to glass by 0.6 to 1.2 V, depending on the layer, so only the mean of many is a prediction. A state's shares are as the DFT code divides it among the atoms, and another division would give other shares.", "zero_of_the_shifts": "The blank only adds HfO₂ to HfO₂, which should shift nothing, yet its vacuum step lies 0.26 ± 0.05 V from that of the stack with no layer, for an unknown cause. So the zero of these shifts is unsure by about that much, and those from the blank were mostly more negative than the measured ones.", "threshold_shift_of_all_cells_V": {"mean": -0.785, "standard_error": 0.059, "cells": 126, "mean_from_the_stack_with_no_layer": -0.517}, "r2SCAN": {"vacuum_step_hafnia_less_silica_eV": -0.768, "slab_gap_eV": 1.607, "highest_filled_state_shares": {"O": 0.42, "Si": 0.0, "Hf": 0.01, "Po": 0.56}, "lowest_empty_state_shares": {"O": 0.45, "Si": 0.02, "Hf": 0.01, "Po": 0.52}, "threshold_shift_V": -0.934, "largest_force_left_eV_per_angstrom": 0.177, "dopants": {"Po": {"effective_coordination_number": 3.8, "oxygen_bond_angstrom": 2.115, "share_of_its_oxygens_on_Si": 0.5, "share_of_its_oxygens_on_Hf": 0.38}}, "Si_O_Si_bridges": 41, "oxygens_on_one_Si": 14, "O_O_bonds": 1}, "structure_from_the_learned_potentials": {"cell_angstrom": [10.5, 10.5, 30.0], "elements": "O O O O O Si Si Si Si O Si Si O O O O O O O O Si Si O O Si Si O O O O Si O O Si Si O O Si O O Si Si Si Si O Si O O O O O O Si Si O O O Si O O O O O Si O O O O O Si O O Hf O Hf Hf Hf Hf O O O O O O O O O O O Hf O O O O O O O O O O O O O O Hf Hf Hf O O O O O Hf Hf Hf O O O O O Hf Hf Hf Hf Hf Hf O Hf O Hf Hf O O O O O Hf Hf O O Hf O O O O O Po Po O O Po O Po O Po Po O O O O O Po O Po O O O O", "tags": "011010011110010011100101011000111100001111111011100001110000000000111001221111211121211221222121121212211212212121211212122122221122111121222112111111111111111111111111", "positions_angstrom": [[1.5, 6.109, 8.819], [1.572, 10.076, 16.568], [3.964, 3.07, 10.39], [9.453, 1.032, 5.492], [10.002, 9.832, 14.792], [4.208, 8.184, 6.497], [9.647, 2.476, 6.287], [9.269, 6.034, 13.667], [10.438, 9.598, 10.742], [6.719, 8.537, 18.892], [8.241, 4.797, 9.576], [3.072, 6.487, 8.686], [7.533, 4.379, 8.188], [3.942, 0.814, 11.64], [8.498, 3.562, 5.873], [2.8, 2.696, 7.811], [1.952, 1.472, 9.918], [10.245, 7.819, 16.703], [5.803, 7.181, 11.762], [9.347, 2.106, 7.85], [7.524, 4.675, 6.602], [1.668, 4.991, 13.655], [7.769, 8.031, 7.931], [0.129, 5.334, 13.113], [6.704, 9.218, 7.961], [0.052, 6.775, 9.143], [9.586, 9.662, 12.128], [3.265, 4.152, 5.727], [8.193, 6.123, 6.217], [9.105, 8.671, 5.691], [2.913, 10.061, 11.938], [6.116, 4.351, 11.877], [9.55, 0.232, 9.912], [7.032, 3.031, 11.551], [9.963, 10.041, 6.003], [0.976, 9.902, 5.484], [5.645, 8.907, 6.776], [2.952, 1.328, 8.676], [6.231, 1.851, 10.767], [1.479, 2.067, 12.449], [6.732, 5.866, 11.697], [4.913, 7.97, 10.582], [9.112, 9.22, 13.571], [3.69, 2.292, 17.057], [9.724, 5.435, 9.555], [2.338, 2.895, 6.254], [7.62, 2.39, 12.934], [3.894, 6.8, 10.048], [7.313, 5.955, 10.198], [3.351, 7.867, 7.85], [0.69, 3.065, 6.122], [9.98, 10.101, 7.626], [4.397, 5.188, 6.365], [4.682, 1.584, 10.431], [5.824, 8.786, 9.44], [5.129, 6.774, 16.923], [5.934, 4.643, 6.162], [2.359, 10.478, 6.099], [3.961, 5.355, 7.933], [3.424, 9.337, 5.677], [2.252, 0.192, 7.731], [2.692, 1.472, 5.504], [4.458, 0.77, 8.939], [8.807, 7.499, 6.824], [10.143, 7.243, 7.687], [4.354, 6.725, 5.75], [10.41, 8.055, 10.139], [2.599, 4.708, 12.372], [8.252, 3.51, 10.583], [9.003, 0.622, 8.407], [7.481, 0.161, 7.977], [2.43, 3.313, 17.41], [3.917, 5.084, 24.087], [5.067, 3.333, 24.512], [8.087, 8.614, 20.415], [5.555, 3.29, 19.096], [0.226, 6.957, 18.951], [0.254, 10.368, 19.377], [10.317, 3.343, 24.516], [1.108, 5.105, 18.999], [1.521, 1.482, 19.006], [6.658, 1.588, 18.903], [2.625, 3.341, 24.463], [9.011, 5.745, 18.289], [5.388, 5.085, 22.698], [1.536, 3.322, 20.822], [1.507, 6.845, 20.791], [5.387, 8.586, 22.696], [10.314, 10.342, 24.511], [8.088, 5.181, 20.334], [7.872, 10.34, 24.461], [7.914, 8.59, 22.504], [5.388, 1.588, 22.693], [1.761, 3.72, 14.689], [2.622, 10.338, 24.459], [6.752, 6.842, 20.813], [2.019, 6.858, 17.122], [2.666, 1.593, 22.504], [4.089, 10.408, 20.499], [2.665, 8.592, 22.499], [3.528, 1.58, 15.602], [5.064, 10.337, 24.508], [5.062, 6.835, 24.511], [7.984, 1.695, 15.738], [5.492, 10.233, 18.995], [1.253, 10.343, 22.986], [2.92, 1.578, 20.422], [7.916, 5.089, 22.506], [10.313, 6.839, 24.512], [4.218, 8.577, 18.821], [7.871, 6.843, 24.462], [4.099, 1.409, 18.394], [6.506, 3.337, 22.986], [8.13, 1.591, 20.361], [1.256, 3.343, 22.988], [1.595, 10.349, 20.928], [9.108, 5.456, 15.163], [7.917, 1.592, 22.505], [0.337, 0.007, 17.178], [7.874, 3.34, 24.463], [5.381, 6.893, 19.145], [3.915, 8.586, 24.084], [9.165, 8.59, 24.089], [2.672, 5.113, 20.379], [6.502, 6.837, 22.987], [9.168, 5.089, 24.09], [2.621, 6.842, 24.455], [3.92, 1.586, 24.087], [9.281, 10.325, 20.791], [0.357, 3.14, 18.898], [6.504, 10.338, 22.986], [0.137, 8.592, 22.7], [4.04, 3.328, 20.372], [4.026, 6.789, 20.639], [5.742, 9.965, 16.765], [3.894, 5.337, 18.639], [9.169, 1.592, 24.091], [2.899, 8.578, 20.396], [0.138, 1.596, 22.7], [2.666, 5.087, 22.502], [1.251, 6.841, 22.983], [7.635, 7.802, 16.026], [6.818, 3.342, 20.828], [0.137, 5.091, 22.697], [2.57, 10.212, 13.543], [4.975, 3.34, 17.041], [6.744, 1.184, 14.372], [3.292, 5.245, 16.643], [9.494, 1.443, 18.864], [7.561, 9.736, 13.866], [8.915, 9.483, 16.721], [3.932, 8.865, 11.529], [1.959, 3.336, 10.894], [9.359, 8.807, 18.766], [8.385, 4.507, 16.78], [5.73, 8.276, 15.67], [10.057, 3.511, 17.06], [1.504, 9.808, 11.134], [1.391, 8.652, 19.041], [9.326, 6.864, 20.467], [9.462, 7.639, 13.721], [1.718, 1.567, 14.442], [9.278, 3.537, 20.164], [1.4, 8.149, 15.529], [7.939, 5.846, 12.788], [2.231, 6.25, 14.518], [6.757, 10.327, 20.75], [6.57, 5.045, 18.891]]}, "structure_after_r2SCAN": {"cell_angstrom": [10.5, 10.5, 30.0], "elements": "O O O O O Si Si Si Si O Si Si O O O O O O O O Si Si O O Si Si O O O O Si O O Si Si O O Si O O Si Si Si Si O Si O O O O O O Si Si O O O Si O O O O O Si O O O O O Si O O Hf O Hf Hf Hf Hf O O O O O O O O O O O Hf O O O O O O O O O O O O O O Hf Hf Hf O O O O O Hf Hf Hf O O O O O Hf Hf Hf Hf Hf Hf O Hf O Hf Hf O O O O O Hf Hf O O Hf O O O O O Po Po O O Po O Po O Po Po O O O O O Po O Po O O O O", "tags": "011010011110010011100101011000111100001111111011100001110000000000111001221111211121211221222121121212211212212121211212122122221122111121222112111111111111111111111111", "positions_angstrom": [[1.5, 6.109, 8.819], [1.796, 10.33, 16.428], [3.937, 3.067, 10.421], [9.453, 1.032, 5.492], [9.986, 10.103, 14.649], [4.208, 8.184, 6.497], [9.647, 2.476, 6.287], [9.275, 6.23, 13.661], [10.449, 9.618, 10.731], [6.869, 8.743, 18.777], [8.242, 4.809, 9.574], [3.072, 6.487, 8.686], [7.533, 4.379, 8.188], [3.982, 0.796, 11.637], [8.498, 3.562, 5.873], [2.8, 2.696, 7.811], [1.952, 1.459, 9.907], [10.405, 7.917, 16.608], [5.832, 7.214, 11.744], [9.347, 2.106, 7.85], [7.524, 4.675, 6.602], [1.718, 5.101, 13.655], [7.769, 8.031, 7.931], [0.238, 5.697, 13.174], [6.704, 9.218, 7.961], [0.054, 6.784, 9.145], [9.528, 9.705, 12.042], [3.265, 4.152, 5.727], [8.193, 6.123, 6.217], [9.105, 8.671, 5.691], [2.92, 10.075, 11.959], [6.118, 4.414, 11.85], [9.595, 0.273, 9.887], [7.025, 3.076, 11.562], [9.963, 10.041, 6.003], [0.976, 9.902, 5.484], [5.645, 8.907, 6.776], [2.952, 1.328, 8.676], [6.233, 1.908, 10.742], [1.618, 1.981, 12.481], [6.779, 5.91, 11.665], [4.914, 7.98, 10.583], [9.06, 9.422, 13.529], [3.83, 2.457, 16.932], [9.731, 5.439, 9.549], [2.338, 2.895, 6.254], [7.559, 2.452, 12.95], [3.9, 6.803, 10.042], [7.306, 5.985, 10.141], [3.351, 7.867, 7.85], [0.69, 3.065, 6.122], [9.98, 10.101, 7.626], [4.397, 5.188, 6.365], [4.692, 1.594, 10.434], [5.824, 8.794, 9.432], [5.268, 6.906, 16.835], [5.934, 4.643, 6.162], [2.359, 10.478, 6.099], [3.961, 5.355, 7.933], [3.424, 9.337, 5.677], [2.252, 0.192, 7.731], [2.692, 1.472, 5.504], [4.458, 0.77, 8.939], [8.807, 7.499, 6.824], [10.143, 7.243, 7.687], [4.354, 6.725, 5.75], [10.423, 8.072, 10.122], [2.559, 4.742, 12.31], [8.256, 3.537, 10.59], [9.003, 0.622, 8.407], [7.481, 0.161, 7.977], [2.586, 3.49, 17.274], [4.079, 5.277, 23.959], [5.229, 3.526, 24.384], [8.263, 8.798, 20.29], [5.673, 3.525, 18.999], [0.363, 7.147, 18.595], [0.396, 10.55, 19.218], [10.479, 3.536, 24.388], [1.255, 5.281, 18.898], [1.652, 1.676, 18.889], [6.766, 1.797, 18.778], [2.787, 3.534, 24.334], [9.157, 5.82, 18.143], [5.55, 5.278, 22.57], [1.683, 3.507, 20.702], [1.693, 7.042, 20.686], [5.549, 8.779, 22.567], [10.476, 10.535, 24.382], [8.281, 5.398, 20.195], [8.034, 10.533, 24.333], [8.076, 8.783, 22.376], [5.55, 1.781, 22.565], [1.6, 3.758, 14.58], [2.784, 10.531, 24.33], [6.918, 7.034, 20.688], [2.118, 6.891, 17.074], [2.828, 1.786, 22.375], [4.24, 10.589, 20.376], [2.827, 8.785, 22.37], [3.573, 1.791, 15.448], [5.226, 10.53, 24.38], [5.224, 7.028, 24.382], [8.11, 2.006, 15.694], [5.627, 10.432, 18.866], [1.415, 10.536, 22.857], [3.059, 1.747, 20.298], [8.078, 5.282, 22.378], [10.475, 7.032, 24.384], [4.365, 8.758, 18.68], [8.033, 7.036, 24.333], [4.188, 1.56, 18.259], [6.668, 3.53, 22.858], [8.255, 1.774, 20.227], [1.418, 3.536, 22.859], [1.734, 10.525, 20.788], [9.03, 5.537, 15.09], [8.079, 1.785, 22.377], [0.518, 0.183, 17.006], [8.036, 3.533, 24.335], [5.553, 7.086, 19.025], [4.077, 8.779, 23.956], [9.327, 8.782, 23.961], [2.802, 5.318, 20.265], [6.664, 7.029, 22.858], [9.33, 5.282, 23.962], [2.783, 7.034, 24.326], [4.082, 1.779, 23.958], [9.434, 10.525, 20.668], [0.496, 3.328, 18.793], [6.666, 10.531, 22.858], [0.299, 8.785, 22.571], [4.187, 3.469, 20.292], [4.191, 6.982, 20.498], [5.827, 10.231, 16.613], [4.12, 5.396, 18.581], [9.331, 1.785, 23.962], [3.03, 8.749, 20.254], [0.3, 1.788, 22.571], [2.828, 5.28, 22.373], [1.413, 7.034, 22.855], [7.604, 8.022, 16.02], [6.945, 3.527, 20.7], [0.298, 5.284, 22.569], [2.603, 10.226, 13.564], [5.152, 3.439, 16.872], [6.77, 1.355, 14.511], [3.459, 5.414, 16.598], [9.619, 1.632, 18.736], [7.523, 10.019, 13.814], [9.103, 9.441, 16.574], [3.918, 8.862, 11.52], [1.954, 3.284, 10.964], [9.523, 8.996, 18.677], [8.53, 4.502, 16.704], [5.65, 8.488, 15.597], [10.272, 3.645, 16.911], [1.506, 9.812, 11.163], [1.551, 8.829, 18.882], [9.49, 7.046, 20.278], [9.178, 7.829, 13.734], [1.694, 1.616, 14.533], [9.411, 3.712, 20.056], [2.11, 8.378, 15.372], [8.049, 5.85, 12.664], [2.569, 6.206, 14.499], [6.908, 10.528, 20.622], [6.734, 5.238, 18.774]]}, "run_times": ["melt and quench of 2 cells with the learned potential PET-MAD, 64 runs (168 atoms): 2,073 to 5,626 s each on 4 vCPUs (AMD EPYC, Intel Xeon).", "r²SCAN relaxation, 128 runs (168 atoms): 518 to 2,267 s each on 16 vCPUs (AMD EPYC, Intel Xeon).", "HSE06 single point, 4 runs (168 atoms): 678 to 897 s each on 16 vCPUs (AMD EPYC)."]}